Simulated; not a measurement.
{"formula": "YCuO2", "space_group": "P6_3/mmc", "property": "point defect", "of": {"defect": "interstitial Cu"}, "method": {"name": "HSE06 supercell at one k-point, with the atoms held where r²SCAN left them after a search in PBEsol, and corrected for its size", "program": "VASP 6.6.1, with our DFT code for the band gap and the permittivities, and pydefect 0.10.1 for the correction", "known_error": "This sort of defect wasn't checked systematically, but donors' levels deeper than 0.1 eV were 0.3 eV from measured ones on average, and anion vacancies' 0.5 eV."}, "notes": ["Charges from +3 to −3 were calculated, in a supercell of 72 atoms whose images lie 10.6 Å apart. There, at one mean-value k-point, away from Γ, VASP relaxed 14 defect structures with PBEsol, and then, with r²SCAN, the best at each charge that the defect held. A relaxation stops, often at its first step in the second functional, once it is predicted to gain under 4 meV more in the first or 8 meV in the second, and that gain is counted. One that runs out of steps may have up to 50 meV left. The size correction (after Kumagai and Oba) uses a static permittivity of 7.7 to 11.6 by axis.", "The study in r²SCAN has these doubts. A charge more negative than −1 would be unusual for this defect, and isn't counted. Its last electrons may be trapped on the host's atoms beside it. Whether a charge more negative than 0 is stable isn't known, since that turns on an energy that this method can't give. The hybrid ran only on its structures, so a level beside a charge of −2 isn't settled here either.", "Each charge's spin was chosen in PBEsol, at a k-point that splits degenerate levels, so a higher one may be the true one. Only its likeliest places were calculated, so a lower one may have been missed. Only the nearest neighbours are listed, so longer bonds may be left out.", "The remaining notes are on the crystal's structure and ground state.", "r²SCAN binds monovalent Cu in oxides too weakly against divalent Cu and the metal, by about 0.1 eV for each Cu atom in our test against measurement. So it makes Cu₂O unstable against CuO and Cu, though the real one is stable.", "r²SCAN puts Cu's and Ag's filled d levels too high, so such a compound's gap is typically 0.8 to 1.5 eV too narrow, and can close."], "caution": "Some of these results are doubtful; see the notes after them.", "values": {"host_band_gap_eV": 3.95, "stable_charges": [1, 0], "further_charges_may_be_stable": true, "transition_levels": [{"charges": "+1/0", "above_valence_band_eV": 2.81, "below_conduction_band_eV": 1.14}]}, "structure": {"cell": {"a": 3.533, "c": 11.329}, "sites": [["Y", "2a", 0, 0, 0], ["Cu", "2c", "1/3", "2/3", 0.25], ["O", "4f", "1/3", "2/3", 0.0904]], "relaxed_in": "r²SCAN", "starting_structure": "a calculated one from the Materials Project"}, "ground_state": {"method": "r²SCAN", "program": "our DFT code", "energy_above_hull_meV_per_atom": 20, "magnetic_order": "none"}, "notes_on_the_results": {"notes": ["VASP then ran HSE06 on five of the defect's structures and on the perfect cell, with the atoms held. Those are the states that were stable in r²SCAN or might become so, and the hybrid hasn't tested any other charge. The valence-band top is the perfect cell's highest level, moved by r²SCAN's step from its k-point to the true top, and the gap of 3.9 eV is HSE06's by our DFT code.", "At a charge of −1 it was run only without spin, between two states that have spin. So a lower state there may have been missed, and the level that skips it isn't settled.", "As the Fermi level rises through the gap, the defect's charge seems to go from +1 to 0, then −2, then −3. (+1/0) lies 2.81 eV above the valence-band top and 1.14 eV below the conduction-band bottom. (0/−2) isn't settled, and came out 3.14 eV above the valence-band top and 0.81 eV below the conduction-band bottom. It takes more than one electron at once, but there the charge −1 lies 0.03 eV higher, so near that a negative U isn't shown. (−2/−3) isn't settled, and came out 3.89 eV above the valence-band top and 0.05 eV below the conduction-band bottom.", "Counting from the valence-band top, the study from r²SCAN's energies, in the same gap, has (+1/0) at 2.70 eV; (0/−2) at 3.00 eV; (−2/−3) at 3.74 eV. Not all of that study's levels are settled.", "At a charge of +1, it has 3 O at 2.16 to 2.19 Å and 3 Cu at 2.37 Å. At a charge of 0, with one unpaired electron and 63% of the atoms' spin on four Cu, it has 3 Cu at 2.32 Å and 4 O at 2.74 to 2.82 Å. At a charge of −2, with one unpaired electron and 60% of the atoms' spin on three Cu, it has 2 O at 2.07 to 2.40 Å and 3 Cu at 2.34 to 2.40 Å, and one Cu atom has moved 0.9 Å away from it. At a charge of −3, it has 3 Cu at 2.35 Å, 2 O at 2.35 to 2.47 Å and 3 Y at 3.22 to 3.33 Å, and one Cu atom has moved 0.9 Å away from it.", "Where Cu has a partly filled d or f shell, its levels are less sure, since its structures and spins are r²SCAN's, and a hybrid too can misplace such a shell. That near the conduction-band bottom, and at so high a charge, (−2/−3) may not lie in the gap at all, given the error of the correction for the cell's size.", "HSE06 often makes so wide a gap too narrow, by a few tenths of an eV or, in the widest, by over 2 eV, so levels may lie further from one edge or both than is given, and one just inside the true gap may be missed."]}, "run_times": {"this_property": ["Our DFT code, r²SCAN single point (8 atoms, 98 k-points): 5 s on 4 vCPUs (Intel Xeon 6975P-C).", "Our DFT code, HSE06 single point with band energies (8 atoms, 98 k-points, bands at 2 k-points): 18 s on 16 vCPUs (AMD EPYC).", "Our DFT code, r²SCAN single point with band energies (8 atoms, 192 k-points, bands at 4 k-points): 6 s on 4 vCPUs (AMD EPYC).", "Our DFT code, r²SCAN DFPT Γ-point phonons, permittivity and Born charges with their ground state (8 atoms, 98 k-points, further k-points of its own for the field's response): 65 s on 4 vCPUs (Intel Xeon Platinum 8259CL).", "pydefect, finite-size charge corrections, 20 runs: 2 to 3 s each on 4 vCPUs (AMD EPYC), summing to 51 s.", "Its runs, timed or not, include those on the perfect crystal, and the semilocal search for the defect's structures."]}}